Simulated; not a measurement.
{"formula": "Rh2Pt", "space_group": "Immm", "property": "optical response and colour of a metal", "method": {"name": "r²SCAN", "program": "dft", "known_error": "In our tests on 21 metals, its reflectance near 633 nm missed the measured one by 4 percentage points in the median, but by 19 to 28 in copper, TiN and AuAl₂, and in an earlier test by 38 in VN."}, "notes": ["The spectrum is that of independent particles, without local fields or spin–orbit coupling. The free electrons' damping isn't calculated, but taken as 0.1 eV. The transitions between bands are smeared by 0.1 eV, and their lifetimes, which would smooth peaks and dips, are left out.", "A reflectance is a flat surface's at normal incidence, and the colour is that of its mirror reflection in daylight. They and ε are means over polarisations. The film is free-standing and has that mean ε, and the sunlight is AM1.5G. The sphere is far smaller than the wavelength, and a value for a range is a mean over photon energy.", "The lowest plasmon is taken as the first energy at which ε₁ rises through zero with an ε₂ under 2, or under 5 if that zero is sharp."], "values": {"unscreened_plasma_energy_of_free_electrons_eV": 8.86, "least_unscreened_plasma_energy_over_polarisations_eV": 8.67, "polarisation_of_plasmon_and_onset": "none, as they are those of the mean ε", "lowest_plasmon_eV": null, "interband_onset_eV": null, "reflectance_percent": {"450 nm": 76, "550 nm": 81, "633 nm": 82, "650 nm": 82}, "permittivity_at_633_nm": {"ε1": -35, "ε2": 30}, "interband_ε2": {"0.5 eV": 106, "0.75 eV": 70, "1 eV": 58, "1.25 eV": 48, "1.5 eV": 41, "2 eV": 27, "3 eV": 15, "5 eV": 3.9}, "plasmonic_quality_−ε1/ε2_at_633_nm": 1.2, "colour_CIELAB": {"L*": 92, "a*": 0, "b*": 3, "C*": 3}, "sunlight_absorbed_by_an_opaque_piece_percent": 17, "daylight_through_a_10_nm_film_percent": 12, "width_of_hyperbolic_range_eV": 0.0, "absorption_of_a_small_sphere_in_water_um2_per_um3": {"400 to 700 nm": 7.1, "700 to 1350 nm": 1.5}, "mean_interband_ε2_from_800_to_2500_nm": 60}, "structure": {"cell": {"a": 2.72, "b": 3.844, "c": 8.168}, "sites": [["Rh", "4i", 0, 0, 0.3315], ["Pt", "2a", 0, 0, 0]], "relaxed_in": "r²SCAN", "starting_structure": "a calculated one from the Alexandria database"}, "ground_state": {"method": "r²SCAN", "program": "dft", "energy_above_hull_meV_per_atom": 2, "magnetic_order": "none"}, "notes_on_the_results": {"notes": ["The free electrons' plasma energy is 8.86 eV (9.0 along a, 8.9 along b and 8.7 along c). The mean ε₁ first rises through zero at 8.40 eV, but with an ε₂ of 2.1 that is too damped to count as a plasmon. With such a loss a zero counts only if its width is under a fifth of its energy, and this one's width is 4.18 eV. The mean ε has no plasmon up to 24 eV.", "The mean ε₂ of the transitions between bands is already over 1 at 0.3 eV, the lowest energy that is looked at, so no onset is given.", "The absorption of a small sphere of it in water has no strong, clear peak between 0.5 and 5 eV, but rises to 109 μm² per μm³ by 5 eV. The sphere's plasmon needs ε₁ near −3.5 and a small ε₂."]}, "run_times": {"this_property": ["r²SCAN single point with independent-particle optics (3 atoms, 1,536 k-points, 768-point k-mesh for the optics, 59 bands, k·p interpolation between the k-points): 67 s on 4 vCPUs (AMD EPYC)."]}}